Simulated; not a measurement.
{"formula": "Ba2RhCu", "space_group": "P6_3/mmc", "property": "orbital make-up of the electronic states", "method": {"name": "r²SCAN+rVV10, with Löwdin's projections of the states", "program": "our DFT code", "known_error": "In our tests on 61 crystals, our DFT code and VASP agreed within 0.05 eV on a centre and 1 point on a share nine times in ten, but another choice of orbitals often changes a share by 10 to 60% of itself, and typically moves a centre by 0.1 eV, or by 0.3 for an early metal's d and 0.7 for a metal's p."}, "notes": ["Our DFT code projects the states on free atoms' orbitals, made orthogonal by Löwdin's method, and our own script averages over energy, so counts and shares are approximate.", "A shell's centre is the mean energy of the middle 80% of its filled states, over all its element's atoms, and its marks are the means around their 10% and 90% points. Its count includes its share of the bonds, so a formally empty shell has one too.", "Energies are from the Fermi level, and states are counted down to −12 eV, or −17 for Ba 5p. A shell may have gaps between its marks, so its centre is a mean and needn't be a level. Weight in a distant band can pull a mark far out, and the centre too.", "Densities of states are of both spins, and are converged to about 5%, except beside narrow peaks and in dips. Those at the Fermi level are averaged over about 0.1 eV, so beside a steep edge they take in its tail.", "The rest of the states lies in shells that aren't named, such as most elements' outer s, or in no orbital, as between the atoms. Most metals' empty p shells aren't projected on, so their neighbours' counts and shares take in part of that weight.", "The empty d shell of Ba is projected on for the shares, and not for the counts.", "The d shell of Ba is wide enough to take in part of the neighbours' states, so its weight at the Fermi level can be too high.", "These states are calculated without spin–orbit coupling, which would split Ba 5p."], "values": {"filled_shells": {"Ba 5p": {"electrons_per_atom": 6.0, "centre_eV": -13.87, "lower_mark_eV": -14.1, "upper_mark_eV": -13.7}, "Rh 4d": {"electrons_per_atom": 8.9, "centre_eV": -1.75, "lower_mark_eV": -3.3, "upper_mark_eV": -0.8}, "Cu 3d": {"electrons_per_atom": 9.8, "centre_eV": -2.81, "lower_mark_eV": -3.3, "upper_mark_eV": -1.4}}, "states_at_the_fermi_level_per_eV_per_atom": 0.31, "mean_states_per_eV_per_atom_in_ranges_from_the_fermi_level": {"−1.5 to 0 eV": 1.09, "−0.3 to 0 eV": 1.16, "0 to 0.3 eV": 0.21, "0 to 1.5 eV": 0.78}, "shares_at_the_fermi_level_percent": {"Ba 5d": 38, "Rh 4d": 24, "Cu 3d": 10, "the rest": 28}, "states_at_the_fermi_level_per_eV_per_atom_of_its_element": {"Ba 5d": 0.24, "Rh 4d": 0.3, "Cu 3d": 0.13}}, "structure": {"cell": {"a": 4.369, "c": 16.724}, "sites": [["Ba", "4f", "1/3", "2/3", 0.6289], ["Rh", "2b", 0, 0, 0.25], ["Cu", "2c", "1/3", "2/3", 0.25]], "relaxed_in": "r²SCAN+rVV10", "starting_structure": "a calculated one from the Open Quantum Materials Database"}, "ground_state": {"method": "r²SCAN+rVV10", "program": "our DFT code", "energy_above_hull_meV_per_atom": 0, "magnetic_order": "none"}, "notes_on_the_results": {"notes": ["Within 1.5 eV of the Fermi level the density of states, per eV and atom and averaged over about 0.1 eV, is highest (2.22) at −1.15 eV. It stays above half of that from −1.93 to −0.93 eV, which reaches beyond those 1.5 eV. Within 1.5 eV of the Fermi level it is lowest (0.17) at +0.15 eV."]}, "run_times": {"this_property": ["Our DFT code, r²SCAN+rVV10 single point with density of states, 2 runs (8 atoms, 243 k-points, 1,156-point k-mesh for the density of states): 19 to 36 s each on 16 vCPUs.", "Of these, the runs added for the analysis of the shells (methods run: r²SCAN+rVV10) used 5.1 vCPU-minutes.", "Of these, the runs added for the analysis of the Fermi level (methods run: r²SCAN+rVV10) used 9.6 vCPU-minutes.", "A calculation may also rest on runs that weren't added for it."]}}